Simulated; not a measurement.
{"material": "amorphous Si₆₄Mg₃₆ oxynitride with 63% N", "nominal_atomic_percent": {"Mg": 16.02, "N": 34.96, "O": 20.53, "Si": 28.48}, "how_its_cells_were_made": "The learned potential PET-MAD-S 1.6 cooled 6 melts of about 100 atoms (starting temperature 3700 to 4200 K) at 81 to 92 K/ps, with its pressure corrected to DFT's, to 45% of their starting temperature, and then to 300 K in a few ps. VASP, in r²SCAN+rVV10 without spin, then relaxed each glass's atoms and volume at 0 K. Springs kept the hot anions from pairing. So fast a quench leaves more disorder than a real glass has, and the composition may really crystallise or unmix.", "cell": "Number 2 of 6. One cell's values scatter about the glass's.", "atoms_in_the_cell": {"Mg": 15, "N": 34, "O": 20, "Si": 28}, "structure": {"method": "A learned potential's quench, last relaxed in r²SCAN+rVV10 by our DFT code.", "cubic_cell_side_angstrom": 10.452, "positions_angstrom": {"Mg": [[10.34, 1.03, 10.4], [6.68, 7.75, 0.29], [6.28, 8.2, 6.58], [9.29, 5.36, 6.85], [5.03, 8.98, 2.4], [9.03, 1.06, 5.84], [0.13, 10.08, 3.14], [5.56, 1.29, 1.64], [8.78, 9.0, 8.96], [5.44, 1.56, 5.23], [2.16, 9.29, 5.03], [4.78, 4.9, 5.34], [4.1, 3.43, 2.57], [2.49, 2.14, 5.5], [7.9, 2.64, 9.01]], "N": [[2.19, 3.51, 3.29], [8.54, 4.64, 0.28], [6.99, 2.29, 0.44], [5.84, 4.85, 1.25], [8.76, 7.53, 0.05], [7.84, 8.57, 4.5], [6.9, 6.56, 9.14], [1.87, 0.78, 3.74], [7.07, 9.82, 9.98], [3.85, 0.09, 1.58], [4.61, 1.75, 3.45], [3.33, 6.39, 0.5], [9.69, 6.9, 5.61], [0.7, 1.64, 6.68], [10.16, 9.74, 5.96], [9.53, 9.61, 1.35], [4.15, 5.42, 3.39], [7.3, 4.37, 7.77], [5.25, 9.53, 7.6], [7.87, 3.32, 2.75], [5.26, 6.35, 6.77], [1.35, 5.77, 4.48], [10.01, 2.84, 9.07], [6.23, 3.43, 5.26], [3.68, 3.5, 0.54], [6.31, 7.43, 2.31], [4.09, 0.45, 9.28], [1.14, 4.46, 0.21], [9.37, 7.0, 2.81], [8.25, 1.49, 0.84], [6.79, 10.19, 2.34], [0.03, 2.04, 2.03], [6.98, 5.67, 3.87], [4.58, 5.15, 8.86]], "O": [[1.89, 1.46, 0.13], [10.38, 10.25, 8.7], [8.88, 0.79, 3.67], [0.94, 8.36, 3.81], [2.28, 9.89, 7.1], [3.03, 4.0, 5.81], [7.87, 1.92, 7.15], [8.65, 3.86, 5.41], [2.43, 6.18, 6.95], [2.33, 9.15, 10.41], [8.13, 8.42, 7.22], [3.89, 9.52, 4.02], [3.35, 7.65, 8.55], [2.17, 3.06, 8.57], [0.59, 4.3, 6.83], [0.8, 7.17, 0.96], [3.96, 1.25, 6.47], [6.98, 0.44, 5.19], [9.72, 5.6, 8.84], [4.89, 8.54, 10.37]], "Si": [[8.38, 6.1, 9.75], [7.48, 10.15, 3.89], [8.89, 1.98, 2.41], [3.36, 7.9, 10.13], [3.55, 0.49, 3.22], [4.4, 4.96, 0.1], [7.46, 4.08, 4.23], [10.05, 4.31, 9.93], [2.38, 5.21, 3.22], [1.77, 5.86, 1.1], [9.05, 8.43, 5.89], [3.86, 0.07, 7.56], [3.03, 0.2, 0.14], [7.28, 3.87, 1.16], [7.72, 7.19, 3.39], [3.84, 6.32, 7.77], [0.64, 10.45, 7.22], [7.9, 10.21, 1.0], [1.34, 2.2, 2.96], [5.5, 9.78, 9.26], [7.38, 3.32, 6.5], [9.78, 7.84, 1.31], [2.26, 3.13, 10.21], [1.81, 5.05, 5.99], [0.12, 6.97, 4.16], [0.72, 2.89, 7.8], [5.65, 5.88, 2.69], [6.11, 5.53, 8.1]]}}, "density": {"method": "The volume that VASP's r²SCAN+rVV10 gave after the learned potential's quench.", "known_error": "It was 4% from the measured density (root mean square) in 45 oxide glasses and dense films.", "g_per_cm3": 2.83}, "thermal_conductivity": {"method": "Calculated by the harmonic theory of Allen and Feldman, in r²SCAN+rVV10 without spin, by our plane-wave PAW DFT code. That relaxed the cell's atoms again at its volume, to 0.003 eV/Å, and found its force constants by perturbation theory, at 500 eV and Γ. They were interpolated to 4×4×4 wavevectors, with the long-ranged forces of the Born charges. A mode's diffusivity sums its couplings to the others by the heat flux, and we gave that sum's delta function a Gaussian's standard deviation of 1.6 meV, which is four spacings of the lower half of the modes. The modes have Bose–Einstein statistics, and the structure is frozen at every temperature. Anharmonicity, the long free paths of sound waves, any electrons' heat and a film's interfaces are left out.", "known_error": "It usually reads low, and it failed its check on films. For about 55 bulk oxide glasses at room temperature, it gave a median 0.8 of the measured value, and 0.65 to 1.1 for eight in ten. About a quarter of those were measured as diffusivities, which we multiplied by our own heat capacities. For 19 oxide and nitride films the median was 0.8 too, but that range was 0.5 to 1.6, and it predicted the changes between one laboratory's films no better than assuming none. In–Zn and In–Ga–Zn oxides read 0.45 to 0.75, and no oxide of Hf or Zr could be checked. Other temperatures are nearly unchecked, and the cold values can be much lower still, as Si₃N₄'s was at 100 K.", "at_300_k_w_per_m_k": 1.18, "along_x_y_and_z_at_300_k_w_per_m_k": [1.2, 1.19, 1.14], "by_temperature_w_per_m_k": {"100 K": 0.485, "150 K": 0.749, "200 K": 0.941, "250 K": 1.08, "300 K": 1.18, "400 K": 1.31, "500 K": 1.39, "600 K": 1.44}}, "dielectric_response": {"method": "Perturbation theory in r²SCAN+rVV10 by our DFT code, on a shifted 2×2×2 mesh, with the ions' part from the harmonic modes at Γ. One soft mode can dominate that part in a cell.", "known_error": "These weren't themselves checked against measurements. In 356 oxide cells both constants were a median 2% above those of a method in VASP, whose static constant erred by about 25% against measured oxides. That one was 1.6 to 1.8 times too high for five of nine films with much La or Zr, and only 0.4 to 0.6 of the four highest measured constants, those of Nb₂O₅, SrTa₂O₆, LaLuO₃ and a bismuth borate.", "electronic_dielectric_constant": 3.44, "static_dielectric_constant": 8.32, "mean_born_charges_e": {"Mg": 2.04, "N": -2.23, "O": -1.93, "Si": 3.0}}, "run_times": ["r²SCAN+rVV10 relaxation, perturbation theory with a field and Allen–Feldman sums in our DFT code (97 atoms): 403 s on 16 vCPUs (AMD EPYC)."]}